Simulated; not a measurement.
{"formula": "Y3Pd8Au", "space_group": "R3m", "property": "optical response and colour of a metal", "method": {"name": "r²SCAN", "program": "dft", "known_error": "In our tests on 21 metals, its reflectance near 633 nm missed the measured one by 4 percentage points in the median, but by 19 to 28 in copper, TiN and AuAl₂, and in an earlier test by 38 in VN."}, "notes": ["The spectrum is that of independent particles, without local fields or spin–orbit coupling. The free electrons' damping isn't calculated, but taken as 0.1 eV. The transitions between bands are smeared by 0.1 eV, and their lifetimes, which would smooth peaks and dips, are left out.", "A reflectance is a flat surface's at normal incidence, and the colour is that of its mirror reflection in daylight. They and ε are means over polarisations. The film is free-standing and has that mean ε, and the sunlight is AM1.5G. The sphere is far smaller than the wavelength, and a value for a range is a mean over photon energy. The dip is the lowest clear local minimum from 390 to 750 nm, and its place is only rough.", "The lowest plasmon is taken as the first energy at which ε₁ rises through zero with an ε₂ under 2, or under 5 if that zero is sharp. The strongest peak of energy loss can lie far higher. Over 8 eV ε₁ often grazes zero, so the plasmon can be many eV wide, and another zero could have counted. Its energy hasn't been tested against measurement."], "structure": {"cell": {"a": 5.343, "c": 26.432}, "sites": [["Y", "3a", 0, 0, 0], ["Y", "3a", 0, 0, 0.1322], ["Y", "3a", 0, 0, 0.5239], ["Pd", "3a", 0, 0, 0.3221], ["Pd", "3a", 0, 0, 0.8219], ["Pd", "9b", 0.1664, 0.8336, 0.4063], ["Pd", "9b", 0.1684, 0.8316, 0.9044], ["Au", "3a", 0, 0, 0.6405]], "relaxed_in": "r²SCAN", "starting_structure": "a guess, made by putting other elements into a known structure and scaling its cell"}, "values": {"unscreened_plasma_energy_of_free_electrons_eV": 3.17, "least_unscreened_plasma_energy_over_polarisations_eV": 2.87, "polarisation_of_plasmon_and_onset": "across c", "lowest_plasmon_eV": 9.36, "interband_onset_eV": null, "reflectance_percent": {"450 nm": 57, "550 nm": 56, "633 nm": 52, "650 nm": 52}, "permittivity_at_633_nm": {"ε1": 2.5, "ε2": 20}, "dip_in_reflectance": {"wavelength_nm": 650, "reflectance_percent": 52}, "interband_ε2": {"0.5 eV": 67, "0.75 eV": 56, "1 eV": 42, "1.25 eV": 34, "1.5 eV": 23, "2 eV": 21, "3 eV": 12, "5 eV": 7.3}, "colour_CIELAB": {"L*": 79, "a*": -2, "b*": -1, "C*": 2}, "sunlight_absorbed_by_an_opaque_piece_percent": 41, "daylight_through_a_10_nm_film_percent": 21, "width_of_hyperbolic_range_eV": 0.0, "absorption_of_a_small_sphere_in_water_um2_per_um3": {"400 to 700 nm": 15, "700 to 1350 nm": 5.3}, "mean_interband_ε2_from_800_to_2500_nm": 43}, "ground_state": {"method": "r²SCAN", "program": "dft", "energy_above_hull_meV_per_atom": 137, "magnetic_order": "none"}, "notes_on_the_results": {"notes": ["The free electrons' plasma energy is 3.17 eV (3.3 across c and 2.9 along c). The plasmon is given for light polarised across c, where the crystal conducts best. That polarisation's ε₁ first rises through zero at 0.93 eV, but with an ε₂ of 39 that is too damped to count as a plasmon. The lowest zero that is sharp, or has little loss, is the plasmon at 9.36 eV.", "For light polarised across c, the ε₂ of the transitions between bands is already over 1 at 0.3 eV, the lowest energy that is looked at, so no onset is given. A clear window, in which it stays under 1 just above the plasmon, is looked for only where the plasmon lies under 5 eV.", "The absorption of a small sphere of it in water has no strong, clear peak between 0.5 and 5 eV, but rises to 65 μm² per μm³ by 5 eV. The sphere's plasmon needs ε₁ near −3.5 and a small ε₂.", "From 0.3 eV, the lowest energy that is looked at, to 0.70 eV, ε₁ is negative for one polarisation and positive for another, and that is the widest of several such stretches. But to count as hyperbolic it has to be larger in size than ε₂ in both, and no such range is 0.05 eV wide. Within that stretch it comes nearest at 0.51 eV, where ε is −11 + 67i across c and 13 + 87i along c."]}, "run_times": {"this_property": ["r²SCAN single point with independent-particle optics (12 atoms, 256 k-points, 218 bands, k·p interpolation between the k-points): 5.1 min on 4 vCPUs (Intel Xeon)."]}}